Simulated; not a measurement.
{"formula": "Ba6Y3Cu9O20", "space_group": "Pmmm", "property": "band gap", "method": {"name": "HSE06, without phonons or spin–orbit coupling", "program": "dft", "known_error": "In our tests HSE06 left no gap in two magnets that are measured to have one of about 1 eV or more."}, "notes": ["The calculation keeps the crystal's symmetry, so it could miss a gap that needs orbitals or charges to order, or atoms to pair.", "The remaining notes are on the crystal's structure and ground state.", "r²SCAN binds monovalent Cu in oxides too weakly against divalent Cu and the metal, by about 0.1 eV for each Cu atom in our test against measurement. So it makes Cu₂O unstable against CuO and Cu, though the real one is stable.", "Without a U, r²SCAN can turn an insulating oxide or halide with moments into a metal.", "r²SCAN can give a metal moments that are too large, or that the real one lacks, and can choose the wrong order."], "caution": "Some of these results are doubtful; see the notes after them.", "values": {"band_gap_eV": 0.0, "sizes_of_the_largest_moments_within_atomic_spheres_μB": {"Cu": 0.68, "O": 0.16}}, "structure": {"cell": {"a": 3.869, "b": 11.482, "c": 11.711}, "sites": [["Ba", "2q", 0, 0, 0.3178], ["Ba", "4u", 0, 0.3284, 0.3115], ["Y", "1a", 0, 0, 0], ["Y", "2m", 0, 0.3334, 0], ["Cu", "1h", 0.5, 0.5, 0.5], ["Cu", "2p", 0.5, 0.1694, 0.5], ["Cu", "2t", 0.5, 0.5, 0.1404], ["Cu", "4v", 0.5, 0.166, 0.1418], ["O", "2n", 0, 0.1738, 0.5], ["O", "2r", 0, 0.5, 0.1219], ["O", "2s", 0.5, 0, 0.1214], ["O", "2t", 0.5, 0.5, 0.3492], ["O", "4u", 0, 0.1669, 0.122], ["O", "4v", 0.5, 0.1669, 0.3414], ["O", "4v", 0.5, 0.3331, 0.1218]], "relaxed_in": "r²SCAN", "starting_structure": "a calculated one from the Open Quantum Materials Database"}, "ground_state": {"method": "r²SCAN", "program": "dft", "energy_above_hull_meV_per_atom": 5, "band_gap_eV": 0.0, "magnetic_order": "antiferromagnetic"}, "notes_on_the_results": {"notes": ["HSE06's run for the gap ends with other moments than the ground state's: the net moment per formula unit goes from 0.00 to 0.67 μB."]}, "run_times": {"this_property": ["HSE06 single point with band energies (76 atoms, 3 k-points, bands at 3 k-points, spin-polarised): 33 min on 32 vCPUs (AMD EPYC).", "PBEsol+U single point, 2 runs (76 atoms, 3 k-points, spin-polarised): 34 to 36 s each on 4 vCPUs (Intel Xeon).", "PBEsol+U search for the lowest filling of the orbitals (76 atoms, 3 k-points, spin-polarised, light settings): 2.7 min on 4 vCPUs (Intel Xeon).", "HSE06 single point with band energies (76 atoms, 3 k-points, bands at 3 k-points, spin-polarised): 2.6 min on 32 vCPUs (AMD EPYC).", "Together these used 19 vCPU-hours."]}}